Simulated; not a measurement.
{"formula": "Y3Ir2Si2", "space_group": "Pbcm", "property": "electric field gradients and quadrupole couplings", "method": {"name": "r²SCAN", "program": "dft", "known_error": "These runs use the DFT code's usual PAW data, as the ground state did."}, "notes": ["The gradients are for atoms at rest. Vzz is the tensor's principal value of largest size. A coupling is the size of eQVzz/h, for the isotope's tabulated quadrupole moment Q (Stone, IAEA, INDC(NDS)-0833, 2021). A site's number counts its element's sites in the structure's order.", "Spin–orbit coupling is left out, which can move the gradients at and beside Ir. In our tests it moved some heavy elements' by next to nothing, and Bi's in Bi₂Se₃ by over half.", "The gradients are those of the magnetic state, whose order, uneven filling of the orbitals or slight distortion can give a site a gradient or an asymmetry that the structure's symmetry forbids. Where it makes a site's atoms differ, the largest is given. An NQR line leaves out the hyperfine field of that order, which would split it."], "caution": "Some of these results are doubtful; see the notes after them.", "structure": {"cell": {"a": 5.694, "b": 7.75, "c": 13.014}, "sites": [["Y", "4d", 0.1176, 0.2483, 0.25], ["Y", "8e", 0.3644, 0.6085, 0.605], ["Ir", "8e", 0.1505, 0.5221, 0.0884], ["Si", "4c", 0.0837, 0.25, 0], ["Si", "4d", 0.3564, 0.5996, 0.25]], "relaxed_in": "r²SCAN", "starting_structure": "a calculated one from the Alexandria database"}, "values": {"sites": {"Y1": {"Vzz_1e21_V_per_m2": -5.42, "asymmetry": 0.9}, "Y2": {"Vzz_1e21_V_per_m2": 9.69, "asymmetry": 0.94}, "Ir": {"Vzz_1e21_V_per_m2": 34.4, "asymmetry": 0.17, "Vzz_axis": "at 87° to its shortest bond (to Si)", "isotope": "191Ir", "quadrupole_coupling_size_MHz": 678, "highest_NQR_line_MHz": 341}, "Si1": {"Vzz_1e21_V_per_m2": -3.55, "asymmetry": 0.37}, "Si2": {"Vzz_1e21_V_per_m2": 0.47, "asymmetry": 0.23}}}, "ground_state": {"method": "r²SCAN", "program": "dft", "energy_above_hull_meV_per_atom": 16, "magnetic_order": "ferromagnetic", "kind_of_order_is_decided_in_this_method": false}, "notes_on_the_results": {"notes": ["By Löwdin's projections in the DFT code, Ir's d orbitals hold 8.12 electrons, and dxy + dx²−y² − (dxz + dyz)/2 − dz² is −0.16, with z along the axis of Vzz. These counts move charge from anions to cations, so they compare only between sites with like neighbours, and to about 0.03 electron. A positive imbalance makes Vzz more positive, but uneven p orbitals, which aren't counted, often outweigh it.", "The gradient at Ir is less sure than the known error says.", "At Y1, Y2, Si1 and Si2, a coarser mesh of k-points may change the gradient by up to a quarter, or by 0.04 × 10²¹ V/m² where it is small.", "Where the asymmetry is near 1, Vzz's sign and axis say little.", "The remaining notes are on the crystal's structure and ground state.", "The crystal lies 16 meV per atom above another structure of this formula, one built by analogy with a form of Sm₃Ir₂Si₂, in space group Cmcm.", "The magnetic order is undecided, since a rougher run with opposed spins, which are slight within the atomic spheres, ended near or below parallel spins and wasn't followed up. DFT often gives a metal weak moments that the real one lacks, so this one's may not be real."]}, "run_times": {"this_property": ["r²SCAN single point with electric field gradients (28 atoms, 180 k-points, spin-polarised): 3.6 min on 16 vCPUs (Intel Xeon).", "r²SCAN single point with electric field gradients on a coarser k-mesh as a check (28 atoms, 108 k-points, spin-polarised): 93 s on 16 vCPUs (Intel Xeon).", "r²SCAN single point (28 atoms, 150 k-points, spin-polarised): 1.9 min on 16 vCPUs (Intel Xeon).", "Together these used 1.9 vCPU-hours."]}}